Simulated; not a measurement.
{"formula": "TiC", "space_group": "Fm-3m", "property": "relaxed structure and ground state", "method": {"name": "LAK", "program": "VASP 6.6.1", "in_general": "The crystal is relaxed with density functional theory in VASP, a plane-wave PAW code, using LAK, a meta-GGA functional, with spin. DFT starts from a learned potential's guess (PET-MAD or PET-OMat) where that lies near the starting structure, and from the starting structure too where the guess goes far. A few collinear magnetic orders are tried wherever a moment survives, and the relaxation keeps the starting symmetry unless such an order lowers it. All this is at 0 K, for perfectly ordered crystals, without zero-point energy, spin–orbit coupling, a Hubbard U or long-range dispersion forces. VASP gives the energies, forces and stresses, and our own optimiser moves the atoms and the cell, with the stress corrected for the finite cutoff."}, "structure": {"cell": {"a": 4.353}, "sites": [["Ti", "4a", 0, 0, 0], ["C", "4b", 0.5, 0.5, 0.5]], "relaxed_in": "LAK", "starting_structure": "a measured one from the Crystallography Open Database", "before_relaxation": {"space_group": "Fm-3m", "cell": {"a": 4.328}, "sites": [["Ti", "4a", 0, 0, 0], ["C", "4b", 0.5, 0.5, 0.5]]}}, "values": {"volume_Å3_per_atom": 10.31, "density_g_per_cm3": 4.82, "formation_energy_eV_per_atom": -0.857, "band_gap_eV": 0.0, "magnetic_order": "none"}, "measured": ["Measured at an unlisted temperature: a = 4.328 Å (Acta Chemica Scandinavica A 32, 89, 1978; COD 9012564). The relaxed volume is 1.7% larger."], "notes_on_the_results": {"notes": ["Relaxed TiC: space group Fm-3m, 2 atoms in the primitive cell, 10.31 Å³ per atom, 4.82 g/cm³", "Neighbours: Ti has 6 C at 2.18 Å and 12 Ti at 3.08 Å [TiC₆ octahedron]. C has 6 Ti at 2.18 Å.", "Formation energy: −0.857 eV per atom, from ω-Ti (space group P6/mmm, ferrimagnetic in LAK, unlike the real metal; LAK puts this form 16 meV per atom lower than hcp Ti) and graphite (space group P6_3/mmc).", "Magnetism: no moments. No lower state came from starting with parallel spins.", "Band gap (LAK): none, so it is a metal. Its electrons could fill whole bands, but these overlap the next by at least 1.43 eV. The density of states at the Fermi level, averaged over about 0.1 eV, is 0.12 per eV per atom."]}, "run_times": {"this_calculation": ["VASP, LAK single point, 3 runs (2 atoms, light settings): from 15 s (12×12×12 k-mesh) to 29 s (12×12×12 k-mesh, spin-polarised) on 4 vCPUs (Intel Xeon), summing to 65 s.", "The learned potential PET-OMat, finite-difference Hessian to precondition DFT's relaxation, 2 runs (2 atoms): 9 to 12 s each on 4 vCPUs.", "VASP, LAK relaxation, 2 runs (2 atoms, 3 steps): 50 s (13×13×13 k-mesh) and 69 s (17×17×17 k-mesh) on 4 vCPUs (Intel Xeon).", "VASP, LAK single point with band energies (2 atoms, 13×13×13 k-mesh, bands at 177 k-points): 39 s on 4 vCPUs (Intel Xeon).", "Together these used 16 vCPU-minutes."]}}